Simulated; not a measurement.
{"title": "The residual resistivity of TiN (rock salt) with Si on sites of Ti, 5.8 for each 100 of all its sites, which is 12% of its Ti sites", "composition, at.%": {"Ti": 44.2, "N": 50.0, "Si": 5.8}, "the perfect crystal": "TiN (rock salt), Fm-3m (225)", "series": ["The residual resistivity of TiN (rock salt) with Si on sites of Ti", "The residual resistivity of TiN (rock salt) with defects, about 6 for each 100 of all the crystal's sites", "The residual resistivity of nitrides with Si on sites of the other element, about 6 for each 100 of all the crystal's sites"], "method": "The Kubo–Greenwood formula, summed by our own script on the levels and velocities of plane-wave PAW DFT in VASP 6.6.1, in r²SCAN, PBEsol and LDA, all on structures that PBEsol relaxed at 520 eV on 2×2×2 k-points. Each method has one self-consistent run on each cell, on 8 other inequivalent k-points, at 400 eV, with a Gaussian smearing of 0.1 eV and the PBE PAW datasets N, Si and Ti_pv. The runs have no spin, and no moments were tried. A periodic cell conducts perfectly by itself, so each one's conductivity, as a mean over directions, was summed with an added scattering rate η of 0.1 to 0.5 eV (a Lorentzian's half width), and fitted to 1/(ρ + aη) + cη. The result is the cells' mean ρ, and the extrapolation is our own. The atoms are at rest, so it leaves out phonons, as well as grain boundaries, surfaces, spin–orbit coupling and localisation beyond the cell.", "structures found by": "Three supercells of different shapes each had 104 Ti and 104 N sites. In each, 12 random Ti atoms were replaced by Si. Each cell was shaken and relaxed on the learned potential PET-MAD, and PBEsol then relaxed its atoms and its cell. The disorder is frozen in, and wasn't annealed. We didn't calculate whether the crystal would hold so much, or would hold it in this form, so a real film may instead have other defects, clusters or a second phase.", "our tests": "We compared about 680 of our results with about 3 defects for each 100 sites, in PBEsol, with the dilute limit by another method and program, which they needn't match exactly. In hosts with ample carriers, about 530 defects with no spin gave a median of 0.99 times that limit, with four fifths between 0.78 and 1.22 times, and all between 0.3 and 2.5. Another 70 weak scatterers, whose limit is under 5 µΩ·cm, gave 0.8 to 2.3 times, and 34 that were run with spin 0.2 to 1.9. In semimetals and other hosts with few carriers, 46 gave 0.1 to 3.3 times. That leaves out the cases that we call unresolved and ten whose guests lay in another place, and no larger amount was compared. The functionals share these errors, so their spread is no bound on them.", "lab check": "This method narrowly passed its lab check on crystals. r²SCAN (or PBEsol, for three with moments) was off by a factor of 1.32 on average, where our limit for passing is 1.35, against the measured residual resistivities of 21 crystals with 2 to 26% of vacancies or solutes. It gave 0.6 to 1.3 times the measured value, but 3.5 times for one nitride whose perfect crystal is unstable. It put in the right order all ten pairs that differ only in amount, and whose measured values differ by over 20%. None had interstitials or exchanged atoms, and none was of NiAl, TiN, Ru, Mo, Rh or Ir.", "results": {"r²SCAN": {"the residual resistivity, in µΩ·cm": 55.8, "the same from each cell alone, µΩ·cm": [57.2, 56.1, 54.2], "the same from η of 0.2 to 0.6 eV, µΩ·cm": 58.3, "the same for the perfect crystal, which should give zero, µΩ·cm": 0.2, "states at the Fermi level, per eV and atom": 0.38, "the perfect crystal's states there": 0.41}, "PBEsol": {"the residual resistivity, in µΩ·cm": 55.8, "the same from each cell alone, µΩ·cm": [57.7, 55.5, 54.1], "the same from η of 0.2 to 0.6 eV, µΩ·cm": 58.2, "the same for the perfect crystal, which should give zero, µΩ·cm": 0.2, "states at the Fermi level, per eV and atom": 0.39, "the perfect crystal's states there": 0.42}, "LDA": {"the residual resistivity, in µΩ·cm": 56.1, "the same from each cell alone, µΩ·cm": [58.0, 55.7, 54.7], "the same from η of 0.2 to 0.6 eV, µΩ·cm": 58.5, "the same for the perfect crystal, which should give zero, µΩ·cm": 0.2, "states at the Fermi level, per eV and atom": 0.4, "the perfect crystal's states there": 0.42}}, "the methods' range, as % of their mean": 1, "the resistivity over the number of defects for each 100 of all the sites, µΩ·cm": {"r²SCAN": 9.7, "PBEsol": 9.7, "LDA": 9.7}, "each element's rough share of the states at the Fermi level within the atoms' spheres, in r²SCAN, %": {"Ti": 88, "N": 10, "Si": 2}, "the relaxed cells, in PBEsol": {"density, g/cm³": 5.39, "the perfect crystal's density, g/cm³": 5.51, "swelling over the perfect crystal with as many sites, % by volume (unsure by 0.5 points or more)": -1.5, "the largest principal strain of any cell against the perfect crystal, at equal volumes, % (unsure by up to 2 points)": 0.3, "rms move of the atoms from their sites, Å": 0.1, "shortest and typical distance from an atom of the first element to the nearest of the second, Å": {"Si–Si": [2.75, 2.91], "Si–Ti": [2.85, 2.95], "Si–N": [1.82, 1.89], "Ti–Ti": [2.81, 2.9], "Ti–N": [2.01, 2.07], "N–N": [2.55, 2.8]}}, "the first cell": {"vectors, Å": [[6.295, -8.389, 6.282], [-10.47, -6.278, -0.003], [4.194, -6.293, -10.469]], "atoms, Å": [["N", -2.08, -16.76, -4.19], ["N", 4.2, -16.76, -2.23], ["N", 6.49, -14.68, -2.1], ["N", 8.4, -12.75, -2.1], ["N", 0.02, -16.76, -2.1], ["N", 2.11, -10.49, -6.29], ["N", 4.19, -8.39, -6.28], ["N", -4.17, -12.58, -6.3], ["N", 0.02, -14.67, -4.2], ["N", 2.12, -12.59, -4.17], ["N", 4.21, -10.49, -4.17], ["N", -4.18, -14.68, -4.19], ["N", 2.12, -14.67, -2.1], ["N", 4.18, -12.6, -2.1], ["N", 6.3, -10.48, -2.1], ["N", -2.08, -14.54, -2.09], ["N", -4.19, -8.37, -6.01], ["N", 4.19, -14.69, 0.01], ["N", 6.29, -12.58, 0.01], ["N", -2.08, -16.75, -0.01], ["N", -2.09, -10.48, -6.26], ["N", 0.0, -8.39, -6.07], ["N", 2.1, -6.28, -6.4], ["N", -6.28, -10.46, -6.28], ["N", -2.09, -12.56, -3.99], ["N", -0.01, -10.3, -4.17], ["N", 1.98, -8.39, -4.16], ["N", 4.18, -6.31, -4.17], ["N", -4.19, -10.35, -4.17], ["N", -0.17, -12.57, -2.11], ["N", 2.12, -10.48, -2.08], ["N", 4.18, -8.38, -2.09], ["N", -4.0, -12.56, -2.11], ["N", 0.01, -14.67, 0.0], ["N", 2.12, -12.57, 0.23], ["N", 4.2, -10.48, 0.0], ["N", -4.17, -14.67, -0.01], ["N", -4.2, -6.21, -4.18], ["N", 4.02, -12.59, 2.12], ["N", 6.29, -10.49, 2.09], ["N", -2.1, -14.66, 2.09], ["N", -2.32, -8.38, -4.0], ["N", 0.01, -6.49, -4.18], ["N", 2.08, -4.19, -4.18], ["N", -6.13, -8.37, -4.05], ["N", -2.09, -10.34, -2.0], ["N", -0.12, -8.39, -2.29], ["N", 2.1, -6.3, -2.09], ["N", -6.3, -10.31, -2.1], ["N", -2.09, -12.4, -0.2], ["N", -0.14, -10.47, -0.01], ["N", 2.13, -8.39, 0.21], ["N", 4.19, -6.29, -0.01], ["N", -4.03, -10.46, -0.03], ["N", 0.2, -12.56, 2.1], ["N", 2.11, -10.34, 2.1], ["N", 4.08, -8.39, 2.23], ["N", -4.16, -12.57, 2.08], ["N", -6.29, -6.44, -2.1], ["N", 2.11, -12.58, 3.99], ["N", 4.2, -10.35, 4.2], ["N", 6.11, -8.39, 4.16], ["N", -4.31, -8.37, -2.22], ["N", -2.1, -6.49, -2.08], ["N", 0.01, -4.18, -2.11], ["N", -8.21, -8.37, -2.12], ["N", -2.08, -8.52, -0.21], ["N", 0.01, -6.3, 0.0], ["N", 2.1, -4.19, 0.2], ["N", -6.27, -8.37, -0.19], ["N", -2.08, -10.47, 1.85], ["N", 0.2, -8.39, 2.1], ["N", 2.12, -6.43, 2.1], ["N", -6.45, -10.47, 2.09], ["N", -2.08, -12.57, 4.16], ["N", 0.01, -10.48, 4.34], ["N", 2.24, -8.39, 4.06], ["N", 4.2, -6.45, 4.18], ["N", 0.03, -16.76, -6.3], ["N", -6.28, -4.01, 0.0], ["N", 6.14, -16.77, -4.18], ["N", 8.37, -14.69, -4.36], ["N", 0.02, -18.85, -4.19], ["N", -4.19, -6.28, 0.01], ["N", -2.1, -4.18, 0.02], ["N", -0.01, -2.1, 0.0], ["N", -8.38, -6.27, 0.0], ["N", -4.15, -8.38, 2.07], ["N", -2.07, -6.28, 2.09], ["N", 0.2, -4.2, 2.09], ["N", -4.16, -14.78, -8.39], ["N", 2.12, -14.68, -6.31], ["N", 4.2, -12.59, -6.28], ["N", 6.31, -10.49, -6.49], ["N", -2.07, -14.67, -6.3], ["N", 2.28, -16.77, -4.19], ["N", 4.21, -14.84, -4.18], ["N", 6.29, -12.59, -4.18], ["N", -2.1, -12.58, -8.37], ["N", 0.03, -10.47, -8.38], ["N", 2.09, -8.19, -8.39], ["N", 3.99, -6.28, -8.39], ["N", -4.19, -10.49, -8.38], ["N", 0.01, -12.58, -6.28], ["Si", 4.2, -16.78, -4.18], ["Si", 2.1, -6.27, -8.24], ["Si", 0.16, -8.39, -4.18], ["Si", -2.08, -12.69, -2.09], ["Si", 2.11, -12.73, 2.1], ["Si", -4.21, -8.47, -4.12], ["Si", -1.98, -8.4, -2.13], ["Si", -2.09, -10.47, -0.09], ["Si", 2.16, -8.38, 2.13], ["Si", 4.19, -8.38, 4.17], ["Si", -6.28, -8.36, -2.12], ["Si", 2.09, -4.06, 2.08], ["Ti", 6.28, -12.56, -6.25], ["Ti", 2.11, -18.9, -4.22], ["Ti", 6.29, -14.65, -4.18], ["Ti", 8.37, -12.56, -4.2], ["Ti", 0.02, -12.57, -8.38], ["Ti", 2.12, -10.48, -8.39], ["Ti", 4.18, -8.38, -8.38], ["Ti", -2.05, -16.76, -6.27], ["Ti", 0.03, -14.68, -6.31], ["Ti", 2.11, -12.58, -6.29], ["Ti", 4.19, -10.5, -6.25], ["Ti", -0.01, -16.77, -4.2], ["Ti", 2.11, -14.65, -4.2], ["Ti", 4.21, -12.57, -4.19], ["Ti", 6.3, -10.51, -4.2], ["Ti", 0.05, -18.84, -2.09], ["Ti", 2.1, -16.77, -2.05], ["Ti", 4.17, -14.67, -2.05], ["Ti", 6.27, -12.57, -2.09], ["Ti", -4.18, -12.56, -8.38], ["Ti", -2.09, -10.47, -8.33], ["Ti", -0.01, -8.39, -8.34], ["Ti", -4.19, -14.65, -6.26], ["Ti", -2.09, -12.56, -6.3], ["Ti", 0.01, -10.5, -6.29], ["Ti", 2.12, -8.43, -6.31], ["Ti", 4.23, -6.29, -6.24], ["Ti", -2.08, -14.7, -4.22], ["Ti", 0.03, -12.59, -4.21], ["Ti", 2.11, -10.52, -4.17], ["Ti", 4.21, -8.38, -4.19], ["Ti", -2.07, -16.76, -2.1], ["Ti", 0.05, -14.69, -2.08], ["Ti", 2.09, -12.57, -2.08], ["Ti", 4.18, -10.5, -2.09], ["Ti", 0.0, -16.76, -0.03], ["Ti", 2.1, -14.68, -0.03], ["Ti", 4.22, -12.6, -0.01], ["Ti", 6.3, -10.49, 0.01], ["Ti", -4.18, -10.5, -6.28], ["Ti", -2.1, -8.39, -6.3], ["Ti", -0.04, -6.27, -6.28], ["Ti", 2.08, -4.14, -6.26], ["Ti", -4.22, -12.58, -4.23], ["Ti", -2.09, -10.52, -4.23], ["Ti", 2.12, -6.26, -4.16], ["Ti", -4.22, -14.67, -2.1], ["Ti", 0.09, -10.52, -2.07], ["Ti", 2.12, -8.39, -2.03], ["Ti", 4.18, -6.29, -2.08], ["Ti", -2.08, -14.72, 0.02], ["Ti", 0.05, -12.58, -0.01], ["Ti", 2.09, -10.47, -0.01], ["Ti", 4.21, -8.37, -0.03], ["Ti", -2.13, -16.76, 2.07], ["Ti", -0.05, -14.62, 2.07], ["Ti", 4.22, -10.54, 2.09], ["Ti", -6.3, -10.54, -4.2], ["Ti", -2.06, -6.24, -4.21], ["Ti", 0.0, -4.19, -4.18], ["Ti", -4.26, -10.53, -2.08], ["Ti", 0.02, -6.23, -2.07], ["Ti", 2.09, -4.22, -2.1], ["Ti", -4.23, -12.57, 0.01], ["Ti", 0.06, -8.37, 0.03], ["Ti", 2.12, -6.3, -0.01], ["Ti", -4.13, -14.66, 2.06], ["Ti", -2.08, -12.57, 2.11], ["Ti", 0.01, -10.48, 2.09], ["Ti", 4.23, -6.25, 2.05], ["Ti", -2.1, -14.65, 4.19], ["Ti", -0.01, -12.58, 4.19], ["Ti", 2.1, -10.53, 4.19], ["Ti", -4.19, -6.24, -2.04], ["Ti", -2.07, -4.19, -2.04], ["Ti", 0.0, -2.12, -2.09], ["Ti", -6.24, -10.5, -0.01], ["Ti", -4.2, -8.35, 0.01], ["Ti", -2.09, -6.23, 0.01], ["Ti", -0.03, -4.21, -0.04], ["Ti", -4.17, -10.47, 2.06], ["Ti", -2.07, -8.37, 2.09], ["Ti", 0.01, -6.3, 2.1], ["Ti", -4.15, -12.55, 4.17], ["Ti", -2.08, -10.49, 4.15], ["Ti", 0.0, -8.37, 4.18], ["Ti", -8.39, -8.33, -0.02], ["Ti", -6.29, -6.28, 0.0], ["Ti", -4.17, -4.21, 0.0], ["Ti", -2.08, -2.12, 0.0], ["Ti", -4.15, -14.65, 6.25], ["Ti", -6.23, -8.37, 2.08]]}, "run_times": ["relaxations with the learned potential PET-MAD, and not DFT, 4 runs (208 atoms): 31 to 201 s each on 4 vCPUs (AMD EPYC).", "PBEsol relaxation, in VASP, 4 runs (208 atoms): 1,105 to 4,079 s each on 32 vCPUs (AMD EPYC, Intel Xeon).", "r²SCAN single point with optical matrix elements, in VASP, 6 runs (208 atoms): 1,662 to 2,831 s each on 32 vCPUs (AMD EPYC, Intel Xeon).", "PBEsol single point with optical matrix elements, in VASP, 6 runs (208 atoms): 1,317 to 2,854 s each on 32 vCPUs (AMD EPYC, Intel Xeon).", "LDA single point with optical matrix elements, in VASP, 6 runs (208 atoms): 1,536 to 2,519 s each on 32 vCPUs (AMD EPYC, Intel Xeon)."]}